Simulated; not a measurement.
{"formula": "Sc4Rh2AuIn", "space_group": "R-3m", "property": "optical response and colour of a metal", "method": {"name": "r²SCAN", "program": "dft", "known_error": "In our tests on 21 metals, its reflectance near 633 nm missed the measured one by 4 percentage points in the median, but by 19 to 28 in copper, TiN and AuAl₂, and in an earlier test by 38 in VN."}, "notes": ["The spectrum is that of independent particles, without local fields or spin–orbit coupling. The free electrons' damping isn't calculated, but taken as 0.1 eV. The transitions between bands are smeared by 0.1 eV, and their lifetimes, which would smooth peaks and dips, are left out.", "A reflectance is a flat surface's at normal incidence, and the colour is that of its mirror reflection in daylight. They and ε are means over polarisations. The film is free-standing and has that mean ε, and the sunlight is AM1.5G. The sphere is far smaller than the wavelength, and a value for a range is a mean over photon energy. The dip is the lowest clear local minimum from 390 to 750 nm, and its place is only rough.", "The lowest plasmon is taken as the first energy at which ε₁ rises through zero with an ε₂ under 2, or under 5 if that zero is sharp. The strongest peak of energy loss can lie far higher. Over 8 eV ε₁ often grazes zero, so the plasmon can be many eV wide, and another zero could have counted. Its energy hasn't been tested against measurement."], "structure": {"cell": {"a": 4.731, "c": 23.148}, "sites": [["Sc", "6c", 0, 0, 0.121], ["Sc", "6c", 0, 0, 0.3714], ["Rh", "6c", 0, 0, 0.2456], ["Au", "3a", 0, 0, 0], ["In", "3b", 0, 0, 0.5]], "relaxed_in": "r²SCAN", "starting_structure": "a calculated one from the Alexandria database"}, "values": {"unscreened_plasma_energy_of_free_electrons_eV": 4.93, "least_unscreened_plasma_energy_over_polarisations_eV": 4.57, "polarisation_of_plasmon_and_onset": "across c", "lowest_plasmon_eV": 12.37, "interband_onset_eV": null, "reflectance_percent": {"450 nm": 36, "550 nm": 32, "633 nm": 36, "650 nm": 39}, "permittivity_at_633_nm": {"ε1": -0.24, "ε2": 6.5}, "dip_in_reflectance": {"wavelength_nm": 570, "reflectance_percent": 31}, "interband_ε2": {"0.5 eV": 70, "0.75 eV": 31, "1 eV": 14, "1.25 eV": 8.8, "1.5 eV": 7.2, "2 eV": 6.2, "3 eV": 11, "5 eV": 9.8}, "plasmonic_quality_−ε1/ε2_at_633_nm": 0.04, "colour_CIELAB": {"L*": 64, "a*": 3, "b*": -5, "C*": 6}, "sunlight_absorbed_by_an_opaque_piece_percent": 42, "daylight_through_a_10_nm_film_percent": 49, "width_of_hyperbolic_range_eV": 0.0, "absorption_of_a_small_sphere_in_water_um2_per_um3": {"400 to 700 nm": 20, "700 to 1350 nm": 9.8}, "mean_interband_ε2_from_800_to_2500_nm": 22}, "ground_state": {"method": "r²SCAN", "program": "dft", "energy_above_hull_meV_per_atom": 101, "magnetic_order": "none"}, "notes_on_the_results": {"notes": ["The free electrons' plasma energy is 4.93 eV (5.1 across c and 4.6 along c). The plasmon is given for light polarised across c, where the crystal conducts best. That polarisation's ε₁ first rises through zero at 1.97 eV, but with an ε₂ of 6.0 that is too damped to count as a plasmon. The lowest zero that is sharp, or has little loss, is the plasmon at 12.37 eV.", "Up to 8 eV, the mean ε₂ of the transitions between bands has a local peak of 13 at 4.4 eV. For light polarised across c, the ε₂ of the transitions between bands is already over 1 at 0.3 eV, the lowest energy that is looked at, so no onset is given. A clear window, in which it stays under 1 just above the plasmon, is looked for only where the plasmon lies under 5 eV.", "At 633 nm, depending on the polarisation, it reflects 35% across c and 38% along c, a contrast of 3 points.", "Between 0.5 and 5 eV, a small sphere of it in water absorbs with its most prominent peak at 1.84 eV, where its cross-section for each volume is 29 μm² per μm³ and ε is −2.2 + 6.1i for the polarisation that absorbs most. By 5 eV that cross-section has risen further, to 54. The sphere's plasmon needs ε₁ near −3.5 and a small ε₂.", "From 4.35 eV to 4.48 eV, ε₁ is negative for one polarisation and positive for another. But to count as hyperbolic it has to be larger in size than ε₂ in both, and no such range is 0.05 eV wide. Within that stretch it comes nearest at 4.41 eV, where ε is 0.97 + 13i across c and −0.97 + 13i along c."]}, "run_times": {"this_property": ["r²SCAN single point with independent-particle optics (8 atoms, 500 k-points, 130 bands, k·p interpolation between the k-points): 2.1 min on 4 vCPUs (Intel Xeon)."]}}